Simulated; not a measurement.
{"formula": "KZnNpSe3", "space_group": "Cmcm", "property": "orbital make-up of the electronic states", "method": {"name": "r²SCAN+rVV10, with Löwdin's projections of the states", "program": "our DFT code", "known_error": "In our tests on 61 crystals, our DFT code and VASP agreed within 0.05 eV on a centre and 1 point on a share nine times in ten, but another choice of orbitals often changes a share by 10 to 60% of itself, and typically moves a centre by 0.1 eV, or by 0.3 for an early metal's d and 0.7 for a metal's p."}, "notes": ["Our DFT code projects the states on free atoms' orbitals, made orthogonal by Löwdin's method, and our own script averages over energy, so counts and shares are approximate.", "A shell's centre is the mean energy of the middle 80% of its filled states, over all its element's atoms, and its marks are the means around their 10% and 90% points. Its count includes its share of the bonds, so a formally empty shell has one too.", "In our tests against measurement (in arXiv:1505.05245 and arXiv:2007.11150), r²SCAN put the d states of Zn and Cd 1.6 to 3.2 eV too high.", "Energies are from the valence-band top, and states are counted down to −12 eV, or −17 for K 3p, Zn 3d, Np 6d and Se 4p. A shell may have gaps between its marks, so its centre is a mean and needn't be a level. Weight in a distant band can pull a mark far out, and the centre too.", "In reality the 5f states of Np are much changed by spin–orbit coupling and by correlation, which are left out, so their figures are only a rough guide.", "The shares of the highest filled and the lowest empty state are means over any states that are degenerate with them. Those within 0.3 eV can differ, since a flatter band nearby can outweigh that state.", "The rest of the states lies in shells that aren't named, such as most elements' outer s, or in no orbital, as between the atoms. At the lowest empty state it is so large that the named shells are a poor description. Most metals' empty p shells aren't projected on, so their neighbours' counts and shares take in part of that weight.", "The d shell of Np is wide enough to take in part of the neighbours' states, so its weight in the filled states can be too high.", "These states are calculated without spin–orbit coupling, which would split Se 4p, and could mix or swap the make-up of the band edges.", "The remaining notes are on the crystal's structure and ground state.", "A partly filled 5f shell has several states in r²SCAN, and a calculation can end in one that is up to 0.1 eV per atom above the lowest, with another gap and another ranking of the magnetic orders.", "The ground state's moments on neptunium are the spins alone, without the orbital moments that spin–orbit coupling brings. The real moments on neptunium, and their order, may be quite different, or they may vanish.", "r²SCAN puts the filled 5f levels of neptunium too high and the empty ones too low, so the real gap may be much wider than r²SCAN's.", "The ground state's two gaps alone don't show whether spin–orbit coupling has inverted the bands.", "With spin–orbit coupling a gap in r²SCAN+rVV10 is usually too narrow, unless the bands are inverted, so it needn't be nearer the real one than the gap without.", "r²SCAN+rVV10 can choose the wrong magnetic order, or give one to a crystal that really has none."], "caution": "The crystal's structure or ground state is in some doubt; see the notes after the results.", "values": {"filled_shells": {"K 3p": {"electrons_per_atom": 6.0, "centre_eV": -14.77, "lower_mark_eV": -14.9, "upper_mark_eV": -14.5}, "Zn 3d": {"electrons_per_atom": 10.0, "centre_eV": -7.97, "lower_mark_eV": -8.1, "upper_mark_eV": -7.9}, "Np 6d": {"electrons_per_atom": 2.0, "centre_eV": null, "lower_mark_eV": null, "upper_mark_eV": -2.6}, "Np 5f": {"electrons_per_atom": 4.2, "centre_eV": -0.83, "lower_mark_eV": -2.2, "upper_mark_eV": -0.4}, "Se 4p": {"electrons_per_atom": 4.8, "centre_eV": -3.27, "lower_mark_eV": -5.1, "upper_mark_eV": -2.2}}, "shares_within_0.3_eV_of_the_valence_band_top_percent": {"Np 5f": 74, "Se 4p": 21, "Np 6d": 3, "the rest": 2}, "shares_within_0.3_eV_of_the_conduction_band_bottom_percent": {"Np 5f": 64, "Np 6d": 17, "Se 4p": 5, "the rest": 13}, "shares_of_the_highest_filled_state_percent": {"Np 5f": 72, "Se 4p": 27, "the rest": 1}, "shares_of_the_lowest_empty_state_percent": {"Np 6d": 30, "Se 4p": 12, "the rest": 58}, "other_spins_edge_below_the_valence_band_top_eV": 1.78, "other_spins_edge_above_the_conduction_band_bottom_eV": 0.14, "top_and_bottom_have_opposite_spins": false}, "structure": {"cell": {"a": 4.192, "b": 14.322, "c": 11.179}, "sites": [["K", "4c", 0, 0.2542, 0.25], ["Zn", "4c", 0, 0.5388, 0.25], ["Np", "4a", 0, 0, 0], ["Se", "4c", 0, 0.9338, 0.25], ["Se", "8f", 0, 0.3676, 0.5696]], "relaxed_in": "r²SCAN+rVV10", "starting_structure": "a calculated one from the Alexandria database"}, "ground_state": {"method": "r²SCAN+rVV10", "program": "our DFT code", "energy_above_hull_meV_per_atom": 24, "magnetic_order": "ferromagnetic", "kind_of_order_is_decided_in_this_method": false}, "notes_on_the_results": {"notes": ["Part of Np 6d lies far down, among the s bands, which pull its lower mark down to −13.5 eV, and can pull its centre too, which comes out at −4.93 eV, so neither is given as a value.", "The highest energy at which K 3p holds most of the states is −14.67 eV, and the next band begins 0.30 eV above that.", "The remaining notes are on the crystal's structure and ground state.", "The magnetic order is undecided, since the lowest states are too close to rank with confidence."]}, "run_times": {"this_property": ["Our DFT code, r²SCAN+rVV10 single point with density of states (12 atoms, 147 k-points, 980-point k-mesh for the density of states, spin-polarised): 3.3 min on 16 vCPUs (Intel Xeon)."]}}